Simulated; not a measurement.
{"formula": "Rb2IBr", "space_group": "R-3m", "property": "band gap", "method": {"name": "HSE06, without phonons or spin–orbit coupling, but for the values that name the coupling", "program": "dft"}, "notes": ["The change that spin–orbit coupling makes to the gap is from HSE06 made self-consistent with it."], "values": {"band_gap_eV": 4.88, "gap_type": "direct", "valence_top_at": "Γ", "conduction_bottom_at": "Γ", "least_direct_gap_eV": 4.88, "band_gap_with_spin_orbit_eV": 4.55, "least_direct_gap_with_spin_orbit_eV": 4.55}, "structure": {"cell": {"a": 4.996, "c": 24.535}, "sites": [["Rb", "6c", 0, 0, 0.244], ["I", "3a", 0, 0, 0], ["Br", "3b", 0, 0, 0.5]], "relaxed_in": "r²SCAN+rVV10", "starting_structure": "a calculated one from the Alexandria database"}, "ground_state": {"method": "r²SCAN+rVV10", "program": "dft", "energy_above_hull_meV_per_atom": 6, "band_gap_eV": 4.33, "band_gap_with_spin_orbit_eV": 4.03, "magnetic_order": "none"}, "notes_on_the_results": {"on_the_method": {"known_error": "In our tests on ten ionic halides to which it gave 4 to 6 eV, HSE06 was 1.1 to 2.6 eV narrower than the measured band gap."}}, "run_times": {"this_property": ["HSE06 single point, 2 runs (4 atoms): 4 s (25 k-points) and 6 s (32 k-points) on 16 vCPUs (Intel Xeon).", "HSE06+SOC single point (4 atoms, 25 k-points): 20 s on 16 vCPUs (Intel Xeon).", "Together these used 8.0 vCPU-minutes."]}}